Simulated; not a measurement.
{"formula": "Na2Ta4O11", "space_group": "R-3c", "property": "point defect", "of": {"defect": "Mg on Na's site"}, "method": {"name": "HSE06 supercell at one k-point, with the atoms held where r²SCAN left them after a search in PBEsol, and corrected for its size", "program": "VASP 6.6.1, with our DFT code for the band gap and the permittivities, and pydefect 0.10.1 for the correction"}, "notes": ["Charges from +1 to −1 were calculated, in a supercell of 102 atoms whose images lie 10.8 Å apart. There, at one mean-value k-point, away from Γ, VASP relaxed ten defect structures with PBEsol, and then, with r²SCAN, the best at each charge that the defect held. A relaxation stops, often at its first step in the second functional, once it is predicted to gain under 4 meV more in the first or 8 meV in the second, and that gain is counted. One that runs out of steps may have up to 50 meV left. The size correction (after Kumagai and Oba) uses a static permittivity of 43 to 75 by axis.", "Only the nearest neighbours are listed, so longer bonds may be left out.", "The remaining notes are on the crystal's structure and ground state.", "In a wide-gap oxide of Ti, V, Nb, Ta, Mo or W, the gap in r²SCAN is typically 0 to 15% below the measured edge of absorption, by our tests.", "With spin–orbit coupling a gap in r²SCAN is usually too narrow, so it needn't be nearer the real one than the gap without."], "caution": "Some of these results are doubtful; see the notes after them.", "structure": {"cell": {"a": 6.212, "c": 36.685}, "sites": [["Na", "12c", 0, 0, 0.1655], ["Ta", "6b", 0, 0, 0], ["Ta", "18e", 0.3633, 0, 0.25], ["O", "12c", 0, 0, 0.0939], ["O", "18e", 0.752, 0, 0.25], ["O", "36f", 0.0319, 0.2775, 0.5307]], "relaxed_in": "r²SCAN", "starting_structure": "a measured one from the Crystallography Open Database"}, "values": {"host_band_gap_eV": 5.01, "stable_charges": [1, 0], "further_charges_may_be_stable": true, "transition_levels": [{"charges": "+1/0", "above_valence_band_eV": 5.01, "below_conduction_band_eV": 0.0, "kind": "shallow donor"}]}, "ground_state": {"method": "r²SCAN", "program": "our DFT code", "energy_above_hull_meV_per_atom": 0, "magnetic_order": "none"}, "notes_on_the_results": {"notes": ["VASP then ran HSE06 on two of the defect's structures and on the perfect cell, with the atoms held. Those are the states that were stable in r²SCAN or might become so, and the hybrid hasn't tested any other charge. The valence-band top is the perfect cell's highest level, moved by r²SCAN's step from its k-point to the true top, and the gap of 5.0 eV is HSE06's by our DFT code. These values leave out spin–orbit coupling, which narrows the ground state's gap by 0.13 eV.", "As the Fermi level rises through the gap, the defect's charge goes from +1 to 0. (+1/0) is shallow: no deeper state of its electron was found, and a hydrogen-like model with a calculated band mass of 1.8 free-electron masses binds it by under 0.01 eV. No negative state was found to be stable in the gap (but no starting structure put a second electron into the first one's distortion).", "Counting from the valence-band top, the study from r²SCAN's energies, in the same gap, has (+1/0) at 4.73 eV. That study's energy at a charge of 0 isn't plain r²SCAN's, whose self-interaction tends to spread a carrier. The trapped electron's energy is taken from its orbital, as calculated in the same structure without that carrier. Not all of that study's levels are settled.", "At a charge of +1, it has 4 O at 2.06 to 2.12 Å, where Na had 7 O at 2.45 to 2.72 Å (of which 3 O are now 2.95 Å away), and lies 0.5 Å off the site.", "In HSE06 some of the charge is in a band at a charge of 0, so that state is left out.", "At a charge of −1 the extra electrons spread widely from each of the search's usual starting structures that settled in PBEsol, whose conduction band lies too low. So four distorted starting structures were relaxed again at a k-point where that band lies 0.16 eV higher. None gave a settled structure with those electrons localised in the gap. A DX centre isn't ruled out.", "These further numbers aren't settled. A state at a charge of 0 isn't counted, since some of the charge is in a band. If it is counted, then by HSE06's own states, at +1 and 0, (+1/0) lies 0.07 eV below the conduction-band bottom. The energy of so spread an electron depends on the cell. At its one k-point, the perfect crystal's lowest empty level lies 0.02 eV above the conduction-band bottom, and the electron gains up to 0.11 eV by exchange with itself.", "A shallow level's depth isn't the hybrid's own, since the model takes its mass and permittivity from the study in r²SCAN. In the study in r²SCAN, one electron traps itself in the perfect crystal by perhaps 0.21 eV, which is more than a shallow level here binds it. So it may trap itself beside the defect too, and that level be deeper. In such a compound of Ta, HSE06's gap may be too wide as well as too narrow, and the levels' depths err with it.", "The remaining notes are on the crystal's structure and ground state.", "The ground state's band edges weren't searched for again with spin–orbit coupling, so its gap with that may be too wide."], "on_the_method": {"known_error": "Twenty donors' levels were 0.13 eV from measured ones on average, but the eight deeper than 0.1 eV were 0.3 off and the worst 1.2."}}, "run_times": {"this_property": ["Our DFT code, r²SCAN single point (34 atoms, 32 k-points): 26 s on 4 vCPUs (Intel Xeon).", "Our DFT code, HSE06 single point (34 atoms, 16 k-points): 34 s on 16 vCPUs (AMD EPYC).", "Our DFT code, r²SCAN single point with band energies (34 atoms, 50 k-points, bands at 4 k-points): 13 s on 4 vCPUs (AMD EPYC).", "Our DFT code, r²SCAN DFPT Γ-point phonons, permittivity and Born charges with their ground state (34 atoms, 32 k-points, further k-points of its own for the field's response): 93 s on 16 vCPUs (AMD EPYC).", "pydefect, finite-size charge corrections, 17 runs: 2 to 3 s each on 4 vCPUs, summing to 37 s.", "Its runs, timed or not, include those on the perfect crystal, and the semilocal search for the defect's structures."]}}